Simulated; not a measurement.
{"formula": "HfZrTiNi3PdAs4", "space_group": "Pm", "property": "plasma frequency and Fermi velocity", "method": {"name": "r²SCAN", "program": "The DFT code and BoltzTraP2 26.3.1", "known_error": "In our tests on 28 metals, its plasma frequencies missed the measured ones by 13% in the median and were mostly too high, most of all in the magnets Fe and FeSn, at 1.7 and 2.6 times the measured."}, "notes": ["BoltzTraP2 interpolated the bands from 2352 irreducible k-points. The sums over the Fermi surface are at 300 K, without spin–orbit coupling. The plasma frequency is Drude's, unscreened. All electrons are taken to have one mean free path λ, which isn't calculated. Correlations that make electrons heavier are left out."], "caution": "Some of these results are doubtful; see the notes after them.", "values": {"plasma_frequency_eV": 0.89, "rms_fermi_velocity_1e5_m_per_s": 1.94, "resistivity_times_mean_free_path_1e-16_ohm_m2": 129, "lowest_plasma_frequency_eV": 0.6, "highest_plasma_frequency_eV": 1.12, "resistivity_times_mean_free_path_along_best_axis_1e-16_ohm_m2": 81.9, "resistivity_times_mean_free_path_along_worst_axis_1e-16_ohm_m2": 252}, "structure": {"cell": {"a": 6.364, "b": 3.797, "c": 7.242, "beta": 90.84}, "sites": [["Hf", "1a", 0, 0, 0], ["Zr", "1b", 0.0686, 0.5, 0.6178], ["Ti", "1b", 0.5617, 0.5, 0.483], ["Ni", "1a", 0.9046, 0, 0.3637], ["Ni", "1b", 0.1541, 0.5, 0.2509], ["Ni", "1b", 0.6832, 0.5, 0.8688], ["Pd", "1a", 0.3891, 0, 0.7483], ["As", "1a", 0.2931, 0, 0.3998], ["As", "1a", 0.7728, 0, 0.6748], ["As", "1b", 0.3028, 0.5, 0.9558], ["As", "1b", 0.7659, 0.5, 0.1902]], "relaxed_in": "r²SCAN", "starting_structure": "a calculated one from the Open Quantum Materials Database"}, "ground_state": {"method": "r²SCAN", "program": "dft", "energy_above_hull_meV_per_atom": 28, "magnetic_order": "none"}, "notes_on_the_results": {"notes": ["The plasma frequency is 1.12 eV along b, 0.87 at 14° from [10−1] and 0.60 at 21° from [101], with a root mean square of 0.89. On their own k-mesh, these sums have 0.13 states per eV and atom at the Fermi level.", "The resistivity times λ is 81.9 × 10⁻¹⁶ Ω m² along b, 142 at 16° from [10−1] and 252 at 23° from [101], with a harmonic mean of 129.", "In this method it has few carriers, whose number rests on a slight overlap of the bands, so these figures are only rough."]}, "run_times": {"this_property": ["r²SCAN single point with band energies, 8 runs (11 atoms, 252 k-points): from 20 s (bands at 124 k-points) to 62 s (bands at 1,176 k-points) on 16 vCPUs (AMD EPYC), summing to 5.6 min.", "BoltzTraP2, band interpolation and Boltzmann transport, 4 runs (11 atoms, 4 bands): from 3 s (124 irreducible k-points) to 33 s (2,352 irreducible k-points) on 4 vCPUs (AMD EPYC), summing to 44 s.", "Together these used 93 vCPU-minutes."]}}